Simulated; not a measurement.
{"formula": "Tl2TeI6", "space_group": "P2_1/c", "property": "effective masses", "method": {"name": "r²SCAN+rVV10 without spin–orbit coupling or phonons, as the bare bands' conductivity masses, averaged over each edge's carriers at 300 K", "program": "The DFT code and BoltzTraP2 26.3.1", "known_error": "Without spin–orbit coupling, masses in compounds of Tl, Pb, Bi, Po or At can be far off, and in our tests on two lead chalcogenides were about four times the measured ones or more."}, "notes": ["A carrier's mass is the harmonic mean over directions.", "The distance to the next band is the least at one k-point, among the states within 0.1 eV of the edge.", "Spin–orbit coupling on its heavy atoms can change the masses markedly.", "Coordinates of k are in the reciprocal axes of the conventional cell.", "The remaining notes are on the crystal's structure and ground state.", "Without spin–orbit coupling, the gap in r²SCAN+rVV10 of a halide of Tl or Pb is typically about 10% too narrow.", "With spin–orbit coupling a gap in r²SCAN+rVV10 is usually too narrow, so it needn't be nearer the real one than the gap without."], "caution": "The crystal's structure or ground state is in some doubt; see the notes after the results.", "values": {"electron_mass_mₑ": 0.9, "electron_masses_by_direction_mₑ": {"along b": 0.69, "at 15° from c": 0.78, "at 15° from the normal to the bc plane": 1.7}, "electron_density_of_states_mass_mₑ": 1.2, "effective_density_of_conduction_states_at_300_K_per_cm3": 3.4e+19, "conduction_bottom_at": "zone-boundary point k = (0.5, 0, 0)", "distance_to_the_next_conduction_band_eV": 0.0, "hole_mass_mₑ": 1.4, "hole_masses_by_direction_mₑ": {"at 14° from the normal to the ab plane": 0.91, "along b": 1.4, "at 14° from a": 2.8}, "hole_density_of_states_mass_mₑ": 3.3, "effective_density_of_valence_states_at_300_K_per_cm3": 1.5e+20, "valence_top_at": "near k = (0.08, 0.19, −0.26)", "distance_to_the_next_valence_band_eV": 0.02}, "structure": {"cell": {"a": 7.682, "b": 8.34, "c": 13.541, "beta": 123.75}, "sites": [["Tl", "4e", 0.2903, 0.096, 0.753], ["Te", "2a", 0, 0, 0], ["I", "4e", 0.1619, 0.0061, 0.2553], ["I", "4e", 0.2266, 0.6947, 0.0394], ["I", "4e", 0.3616, 0.1917, 0.0443]], "relaxed_in": "r²SCAN+rVV10", "starting_structure": "a measured one from the Crystallography Open Database"}, "ground_state": {"method": "r²SCAN+rVV10", "program": "dft", "energy_above_hull_meV_per_atom": 0, "magnetic_order": "none"}, "notes_on_the_results": {"notes": ["The remaining notes are on the crystal's structure and ground state.", "Only estimates put some other structures of this formula higher, so one may still be lower. They rest partly on a stored DFT result in the DFT code's r²SCAN+rVV10, and partly on a structure that a learned potential relaxed, and DFT didn't.", "The ground state's band edges weren't searched for again with spin–orbit coupling, so its gap with that may be too wide."]}, "run_times": {"this_property": ["r²SCAN+rVV10 single point with band energies, 6 runs (18 atoms, 18 k-points): from 16 s (bands at 25 k-points) to 73 s (bands at 320 k-points) on 16 vCPUs (AMD EPYC), summing to 4.8 min.", "r²SCAN+rVV10 single point with band energies (18 atoms, 18 k-points, bands at 1 k-point): 17 s on 4 vCPUs (AMD EPYC).", "BoltzTraP2, band interpolation and Boltzmann transport (18 atoms, 11 bands, 688 irreducible k-points): 12 s on 4 vCPUs (Intel Xeon).", "Together these used 79 vCPU-minutes."]}}